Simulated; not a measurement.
{"formula": "Li4Co5SnO12", "space_group": "C2/m", "property": "band gap", "method": {"name": "HSE06, without phonons or spin–orbit coupling, but for the values that name the coupling", "program": "dft", "known_error": "In our tests on 44 magnetic insulators of 3d metals, HSE06 missed the measured gap, mostly an edge of absorption, by 0.7 eV on average, and was usually too wide."}, "notes": ["Whether the gap is direct is judged in the zone of the magnetic cell, which is twice as large as the crystal's primitive cell and folds its bands.", "Excitations within a partly filled d shell can absorb light far below this gap.", "That is with the moments along c, and is only an estimate, since a magnet's band edges may be other states in the two methods.", "The remaining notes are on the crystal's structure and ground state.", "r²SCAN+U can choose the wrong magnetic order, or give one to a crystal that really has none."], "structure": {"cell": {"a": 4.94, "b": 8.56, "c": 9.795, "beta": 99.63}, "sites": [["Li", "8j", 0.0855, 0.1665, 0.7569], ["Co", "2a", 0, 0, 0], ["Co", "4g", 0, 0.3343, 0], ["Co", "4h", 0, 0.1667, 0.5], ["Sn", "2d", 0, 0.5, 0.5], ["O", "4i", 0.108, 0, 0.3905], ["O", "4i", 0.289, 0, 0.8986], ["O", "8j", 0.1414, 0.3221, 0.3902], ["O", "8j", 0.1945, 0.1679, 0.1007]], "relaxed_in": "r²SCAN+U (U = 2.3 eV on Co)", "starting_structure": "a calculated one from the Materials Project"}, "values": {"band_gap_eV": 2.81, "gap_type": "direct", "least_direct_gap_eV": 2.81, "band_gap_with_spin_orbit_eV": 2.77, "sizes_of_the_largest_moments_within_atomic_spheres_μB": {"Co": 1.07}}, "ground_state": {"method": "r²SCAN+U", "program": "dft", "energy_above_hull_meV_per_atom": 59, "band_gap_eV": 1.76, "band_gap_with_spin_orbit_eV": 1.73, "magnetic_order": "antiferromagnetic"}, "notes_on_the_results": {"notes": ["The gap with spin–orbit coupling is HSE06's, less the 0.04 eV that the coupling takes from the gap in r²SCAN+U on this structure."]}, "run_times": {"this_property": ["HSE06 single point with band energies (44 atoms, 25 k-points, bands at 8 k-points, spin-polarised): 78 s on 32 vCPUs (AMD EPYC)."]}}